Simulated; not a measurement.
{"formula": "CsK2Sb", "space_group": "Fm-3m", "property": "point defect", "of": {"defect": "interstitial K"}, "method": {"name": "HSE06 supercell at one k-point, with the atoms held where r²SCAN+rVV10 left them after a search in PBEsol, and corrected for its size", "program": "VASP 6.6.1, with our DFT code for the band gap and the permittivities, and pydefect 0.10.1 for the correction"}, "notes": ["Charges from +1 to −1 were calculated, in a supercell of 48 atoms whose images lie 12.1 Å apart. There, at one mean-value k-point, away from Γ, VASP relaxed five defect structures with PBEsol, and then, with r²SCAN+rVV10, the best at each charge that the defect held. A relaxation stops, often at its first step in the second functional, once it is predicted to gain under 4 meV more in the first or 8 meV in the second, and that gain is counted. One that runs out of steps may have up to 50 meV left. The size correction (after Kumagai and Oba) uses a static permittivity of 13.3.", "Only its likeliest places were calculated, so a lower one may have been missed. Only the nearest neighbours are listed, so longer bonds may be left out.", "A shallow level's depth isn't the hybrid's own, since the model takes its mass and permittivity from the study in r²SCAN.", "The remaining notes are on the crystal's structure and ground state.", "The gap in r²SCAN+rVV10 is typically 20 to 30% too narrow, by our tests.", "With spin–orbit coupling a gap in r²SCAN+rVV10 is usually too narrow, so it needn't be nearer the real one than the gap without."], "structure": {"cell": {"a": 8.547}, "sites": [["Cs", "4a", 0, 0, 0], ["K", "8c", 0.25, 0.25, 0.25], ["Sb", "4b", 0.5, 0.5, 0.5]], "relaxed_in": "r²SCAN+rVV10", "starting_structure": "a calculated one from the Materials Project"}, "values": {"host_band_gap_eV": 1.77, "stable_charges": [1, 0], "transition_levels": [{"charges": "+1/0", "above_valence_band_eV": 1.76, "below_conduction_band_eV": 0.01, "kind": "shallow donor"}]}, "ground_state": {"method": "r²SCAN+rVV10", "program": "our DFT code", "energy_above_hull_meV_per_atom": 0, "magnetic_order": "none"}, "notes_on_the_results": {"notes": ["VASP then ran HSE06 on two of the defect's structures and on the perfect cell, with the atoms held. Those are the states that were stable in r²SCAN or might become so, and the hybrid hasn't tested any other charge. The valence-band top is the perfect cell's highest level, moved by r²SCAN's step from its k-point to the true top, and the gap of 1.8 eV is HSE06's by our DFT code. These values leave out spin–orbit coupling, which narrows the ground state's gap by 0.15 eV.", "As the Fermi level rises through the gap, the defect's charge goes from +1 to 0. (+1/0) is shallow: no deeper state of its electron was found, and a hydrogen-like model with a calculated band mass of 0.19 free-electron masses binds it by roughly 0.015 eV. No negative state was found to be stable in the gap.", "Counting from the valence-band top, the study from r²SCAN+rVV10's energies, in the same gap, has (+1/0) shallow, about 0.015 eV from the conduction-band bottom by a hydrogen-like model.", "At a charge of +1, it has 2 K at 2.94 to 3.14 Å, 1 Cs at 3.13 Å and 2 Sb at 3.29 to 3.36 Å, and one Cs atom has moved 1.2 Å away from it."], "on_the_method": {"known_error": "This sort of defect wasn't checked systematically, but donors' levels deeper than 0.1 eV were 0.3 eV from measured ones on average, and anion vacancies' 0.5 eV."}}, "run_times": {"this_property": ["Our DFT code, r²SCAN single point, 2 runs (4 atoms): 3 s (4×4×4 k-mesh) and 3 s (6×6×6 k-mesh) on 4 vCPUs (AMD EPYC).", "Our DFT code, r²SCAN single point with band energies, 2 runs (4 atoms, 4×4×4 k-mesh): 3 s (bands at 11 k-points) and 4 s (bands at 32 k-points) on 4 vCPUs (AMD EPYC).", "Our DFT code, HSE06 single point with band energies (4 atoms, 4×4×4 k-mesh, bands at 1 k-point): 14 s on 16 vCPUs (AMD EPYC).", "Our DFT code, r²SCAN single point with band energies (4 atoms, 5×5×5 k-mesh, bands at 4 k-points): 5 s on 4 vCPUs (AMD EPYC).", "Our DFT code, r²SCAN DFPT Γ-point phonons, permittivity and Born charges with their ground state (4 atoms, 5×5×5 k-mesh, further k-points of its own for the field's response): 35 s on 4 vCPUs (AMD EPYC).", "pydefect, finite-size charge corrections, 5 runs: 2 s each on 4 vCPUs, summing to 10 s.", "Its runs, timed or not, include those on the perfect crystal, and the semilocal search for the defect's structures."]}}